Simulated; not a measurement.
{"formula": "Am2ZrTiO6", "space_group": "I4/m", "property": "band gap", "method": {"name": "HSE06, without phonons or spin–orbit coupling", "program": "our DFT code", "known_error": "We have no test on such magnets, and in our tests on four magnetic dioxides of actinides HSE06 missed the measured gap by 0.3 eV on average."}, "notes": ["With americium this gap may depend on the code: in our one test, of its diiodide, VASP's was 0.4 eV narrower than our DFT code's.", "HSE06 with spin–orbit coupling isn't set up here for magnets.", "Spin–orbit coupling, which is left out, splits a partly filled f shell, and may change this gap markedly.", "The remaining notes are on the crystal's structure and ground state.", "Nearly all the compounds of Am from which the hull is built are copies of like elements' compounds, so a missing competing phase is likelier than usual.", "A partly filled 5f shell has several states in r²SCAN, and a calculation can end in one that is up to 0.1 eV per atom above the lowest, with another gap and another ranking of the magnetic orders. In our tests against measurement, r²SCAN bound trivalent americium too weakly, by about 0.8 eV for each Am atom, and tetravalent by 0.4. So it can make americium divalent where it really isn't.", "The ground state's moments on americium are the spins alone, without the orbital moments that spin–orbit coupling brings. In trivalent americium, the usual kind, the orbital moment cancels the spin, so americium may really have no moment.", "r²SCAN puts the filled 5f levels of americium too high and the empty ones too low, which can close a gap, and then makes its magnetic order unreliable.", "r²SCAN+U can choose the wrong magnetic order, or give one to a crystal that really has none."], "caution": "The crystal's structure or ground state is in some doubt; see the notes after the results.", "values": {"band_gap_eV": 0.59, "gap_type": "direct", "valence_top_at": "Γ", "conduction_bottom_at": "Γ", "least_direct_gap_eV": 0.59, "band_gap_with_spin_orbit_eV": null, "sizes_of_the_largest_moments_within_atomic_spheres_μB": {"Am": 6.24, "Ti": 0.14}}, "structure": {"cell": {"a": 5.618, "c": 8.156}, "sites": [["Am", "4d", 0, 0.5, 0.25], ["Zr", "2a", 0, 0, 0], ["Ti", "2b", 0, 0, 0.5], ["O", "4e", 0, 0, 0.256], ["O", "8h", 0.1992, 0.3145, 0]], "relaxed_in": "r²SCAN+U (U = 1.4 eV on Ti)", "starting_structure": "a guess, made by putting other elements into another crystal's structure, with its cell estimated from like compounds, by learned potentials and a fit to DFT's volumes"}, "ground_state": {"method": "r²SCAN+U", "program": "our DFT code", "energy_above_hull_meV_per_atom": 27, "band_gap_eV": 0.0, "band_gap_with_spin_orbit_eV": 0.0, "magnetic_order": "ferromagnetic", "kind_of_order_is_decided_in_this_method": false}, "notes_on_the_results": {"notes": ["Both edges belong to the majority spin.", "The structure was relaxed as a metal's, since r²SCAN+U leaves it no gap.", "The remaining notes are on the crystal's structure and ground state.", "The magnetic order is undecided, since the lowest states are too close to rank with confidence.", "The gap depends on the order: in r²SCAN+U and on the same k-points, another state, with opposed spins and no net moment, has a gap of 0.21 eV.", "The crystal comes out as a metal with its U, which suits insulators: a U favours moments, and an order of charges or orbitals that would open a gap can be missed.", "Spin–orbit coupling takes the ground state's density of states at the Fermi level from 0.08 to 0.22 per eV per atom."]}, "run_times": {"this_property": ["Our DFT code, HSE06 single point with band energies, 2 runs (10 atoms, 5×5×5 k-mesh, spin-polarised): 2.4 min (bands at 5 k-points) and 3.4 min (bands at 3 k-points) on 16 vCPUs (Intel Xeon).", "Our DFT code, PBEsol+U single point (10 atoms, 3×3×3 k-mesh, spin-polarised): 10 s on 4 vCPUs (Intel Xeon).", "Our DFT code, HSE06 single point (10 atoms, 5×5×5 k-mesh, spin-polarised): 2.1 min on 16 vCPUs (Intel Xeon).", "Together these used 2.1 vCPU-hours."]}}